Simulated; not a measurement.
{"material": "amorphous Zn₇₇Ge₁₃W₁₀ oxide", "nominal_atomic_percent": {"Ge": 5.58, "O": 57.08, "W": 4.29, "Zn": 33.05}, "how_its_cells_were_made": "The learned potential PET-MAD-S 1.6 cooled 6 melts of about 101 atoms (starting temperature 2200 to 2700 K) at 47 to 59 K/ps, with its pressure corrected to DFT's, to 45% of their starting temperature, and then to 300 K in a few ps. VASP, in r²SCAN+rVV10 without spin, then relaxed each glass's atoms and volume at 0 K. Springs kept the hot anions from pairing. So fast a quench leaves more disorder than a real glass has, and the composition may really crystallise or unmix.", "cell": "Number 6 of 6. One cell's values scatter about the glass's.", "atoms_in_the_cell": {"Ge": 6, "O": 57, "W": 4, "Zn": 33}, "structure": {"method": "A learned potential's quench, last relaxed in r²SCAN+rVV10 by our DFT code.", "cubic_cell_side_angstrom": 10.715, "positions_angstrom": {"Ge": [[0.16, 6.07, 0.42], [2.19, 6.16, 3.96], [2.15, 7.17, 9.18], [8.2, 7.05, 4.81], [5.73, 2.25, 10.57], [9.27, 9.82, 8.51]], "O": [[1.24, 6.53, 7.84], [3.39, 5.98, 9.55], [8.96, 6.57, 6.33], [1.6, 0.11, 3.91], [6.65, 2.05, 1.4], [3.73, 9.28, 5.16], [7.68, 5.7, 3.84], [10.03, 0.7, 8.76], [3.68, 6.07, 4.89], [10.19, 9.42, 1.71], [3.14, 4.09, 7.36], [8.93, 8.28, 3.82], [4.63, 0.82, 10.48], [10.28, 6.27, 2.05], [5.3, 8.55, 10.15], [0.87, 5.6, 5.01], [2.8, 8.81, 8.9], [4.68, 3.6, 3.39], [2.04, 2.48, 9.17], [8.26, 10.01, 7.12], [0.42, 3.25, 6.67], [7.76, 2.11, 6.78], [1.25, 7.36, 10.68], [1.66, 0.4, 6.93], [7.05, 6.19, 9.1], [4.14, 0.72, 3.1], [8.42, 0.82, 2.83], [6.17, 4.77, 6.27], [10.09, 3.32, 3.07], [9.84, 1.83, 0.93], [0.91, 4.48, 0.25], [6.29, 3.52, 9.39], [4.26, 3.38, 0.23], [1.83, 7.8, 3.45], [1.82, 0.03, 10.65], [1.9, 3.09, 4.32], [7.39, 7.36, 1.23], [9.28, 3.32, 9.05], [8.2, 4.09, 1.15], [5.02, 6.25, 1.03], [6.55, 9.69, 1.69], [3.7, 1.85, 5.5], [6.75, 7.7, 5.62], [8.3, 9.33, 9.87], [5.47, 10.29, 7.28], [9.97, 0.94, 5.38], [10.69, 8.85, 8.34], [2.36, 5.2, 2.5], [7.05, 1.07, 9.7], [3.95, 8.89, 1.69], [4.9, 7.07, 7.39], [9.5, 6.08, 10.07], [7.62, 2.99, 3.81], [5.54, 7.59, 3.36], [0.28, 8.94, 5.58], [2.39, 2.29, 2.0], [6.44, 0.25, 4.66]], "W": [[5.57, 7.89, 1.66], [8.55, 2.59, 2.25], [3.4, 2.32, 3.67], [0.72, 10.62, 5.44]], "Zn": [[10.54, 7.49, 6.91], [3.27, 4.05, 9.34], [8.83, 1.68, 10.03], [1.06, 3.74, 2.08], [0.11, 3.72, 4.8], [8.06, 4.62, 9.87], [6.92, 6.48, 7.21], [0.03, 8.04, 2.89], [4.63, 8.83, 8.13], [6.49, 10.08, 10.44], [4.6, 0.18, 5.6], [3.06, 9.39, 3.38], [0.38, 3.29, 9.55], [4.71, 7.69, 5.31], [4.02, 4.7, 1.64], [0.28, 0.21, 1.05], [6.06, 0.58, 2.72], [5.23, 6.53, 9.62], [6.34, 4.35, 4.39], [2.85, 1.73, 0.17], [8.36, 5.87, 2.05], [8.41, 9.55, 2.3], [6.89, 9.55, 5.86], [6.69, 3.49, 7.54], [1.33, 10.32, 8.81], [6.89, 0.69, 7.8], [8.01, 1.34, 4.94], [4.3, 5.35, 6.62], [3.52, 9.7, 10.71], [8.17, 7.46, 10.14], [1.46, 4.95, 6.8], [2.33, 2.33, 7.04], [9.63, 2.27, 7.35]]}}, "density": {"method": "The volume that VASP's r²SCAN+rVV10 gave after the learned potential's quench.", "known_error": "It was 4% from the measured density (root mean square) in 45 oxide glasses and dense films.", "g_per_cm3": 5.72}, "thermal_conductivity": {"method": "Calculated by the harmonic theory of Allen and Feldman, in r²SCAN+rVV10 without spin, by our plane-wave PAW DFT code. That relaxed the cell's atoms again at its volume, to 0.003 eV/Å, and found its force constants by perturbation theory, at 500 eV and Γ. They were interpolated to 4×4×4 wavevectors, with the long-ranged forces of the Born charges. A mode's diffusivity sums its couplings to the others by the heat flux, and we gave that sum's delta function a Gaussian's standard deviation of 0.95 meV, which is four spacings of the lower half of the modes. The modes have Bose–Einstein statistics, and the structure is frozen at every temperature. Anharmonicity, the long free paths of sound waves, any electrons' heat and a film's interfaces are left out.", "known_error": "It usually reads low, and it failed its check on films. For about 55 bulk oxide glasses at room temperature, it gave a median 0.8 of the measured value, and 0.65 to 1.1 for eight in ten. About a quarter of those were measured as diffusivities, which we multiplied by our own heat capacities. For 19 oxide and nitride films the median was 0.8 too, but that range was 0.5 to 1.6, and it predicted the changes between one laboratory's films no better than assuming none. In–Zn and In–Ga–Zn oxides read 0.45 to 0.75, and no oxide of Hf or Zr could be checked. Other temperatures are nearly unchecked, and the cold values can be much lower still, as Si₃N₄'s was at 100 K.", "at_300_k_w_per_m_k": 0.698, "along_x_y_and_z_at_300_k_w_per_m_k": [0.713, 0.686, 0.695], "by_temperature_w_per_m_k": {"100 K": 0.429, "150 K": 0.542, "200 K": 0.615, "250 K": 0.664, "300 K": 0.698, "400 K": 0.739, "500 K": 0.762, "600 K": 0.776}}, "dielectric_response": {"method": "Perturbation theory in r²SCAN+rVV10 by our DFT code, on a shifted 2×2×2 mesh, with the ions' part from the harmonic modes at Γ. One soft mode can dominate that part in a cell.", "known_error": "These weren't themselves checked against measurements. In 356 oxide cells both constants were a median 2% above those of a method in VASP, whose static constant erred by about 25% against measured oxides. That one was 1.6 to 1.8 times too high for five of nine films with much La or Zr, and only 0.4 to 0.6 of the four highest measured constants, those of Nb₂O₅, SrTa₂O₆, LaLuO₃ and a bismuth borate.", "electronic_dielectric_constant": 3.95, "static_dielectric_constant": 13.9, "mean_born_charges_e": {"Ge": 3.32, "O": -2.0, "W": 5.54, "Zn": 2.19}}, "run_times": ["r²SCAN+rVV10 relaxation, perturbation theory with a field and Allen–Feldman sums in our DFT code (100 atoms): 645 s on 16 vCPUs (AMD EPYC)."]}